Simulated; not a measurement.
{"material": "amorphous Ba₀.₈Ga₀.₂O₀.₈N₀.₂ on 3C-SiC", "family": "amorphous insulators on silicon, germanium and other cubic channels", "design": {"channel": "3C-SiC", "host": "Ba", "guest": "Ga", "share": 0.2, "nitrogen": 0.2}, "what": "one periodic stack of amorphous Ba₀.₈Ga₀.₂O₀.₈N₀.₂ and 3C-SiC(001), with two interfaces", "formula": "Ba32Ga8C60N12O46Si70", "method": "A stack is periodic, with two abrupt interfaces on 3C-SiC(001), and has no native oxide, interlayer, hydrogen or fixed charge. Both of the channel's faces end in Si. The insulator has just enough extra anions to take the electrons of the faces' cut bonds. The insulator was melted and quenched between the faces by the learned potential PET-MAD, with every mass set to 25 u, under restraints that keep the channel whole, its back bonds free of anions, the anions apart and the film unpolarised. Then r²SCAN relaxed it for up to about eight steps at one k-point, with the channel's inner planes held, and lined up the two sides by the potentials at their atoms. The insulator's edges are medians over 5 cells of the glass alone, which PET-MAD quenched and r²SCAN relaxed. They are from PBE0 with 1/ε∞ of exact exchange, in one snapshot of PET-MAD's zero-point and 300 K vibrations. The channel's edges are HSE06's at r²SCAN's lattice, with the valence edge raised as spin–orbit coupling raises r²SCAN's. The code is our DFT code, but for the channel's lattice and spin–orbit shift and the glass's ε∞, which are VASP's.", "check_against_measurements": {"summary": "This method failed its check, against internal photoemission from one group on 12 channels and photoemission from seven groups on silicon. Between channels, a change in the insulator's conduction edge over the channel's valence edge was 0.68 eV off (root mean square), where 0.5 was allowed and predicting no change gives 0.70. A change of insulator was 0.69 eV off for electrons, against 0.64, and 0.87 for holes, against 0.92. Without silica, both were about twice as far off as predicting no change. Against internal photoemission, the conduction edges of insulators other than silica lay 0.5 eV too low on silicon, on average, and 0.5 eV too high on germanium. Barriers for holes were 0.7 eV too high on average, and Al₂O₃'s and HfO₂'s on silicon 0.9 to 2.3 eV too high. Nine of the alloy channels weren't compared, SiGe among them. The channel's gap, which the barrier for electrons subtracts, is unchecked, as are the density, the permittivity and the bonds.", "properties": {}}, "caveats": ["The potential feels no long-range field, and it sets where the ions near the interface end up, and so the interface's dipole. Melting eight pairs again in r²SCAN moved their mean barriers by up to 0.7 eV, and the standard errors leave that out.", "A stack has a gap if r²SCAN gives it over 0.3 eV at its one k-point. The others are averaged in, and the mean is unsound if they are the majority.", "By our own rule, a cell is partly crystallised if its cations' strongest Bragg peak is over half a perfect crystal's. Glassy ones have 0.15 to 0.4 of it, and some lie between.", "The hybrid's gaps of these glasses can miss those of real films by about 2 eV either way. Silica's is 9.9 eV against a measured 8.9 (Afanas'ev and Stesmans, 2000)."], "this_stack": {"electron_barrier_ev": 0.841, "hole_barrier_ev": -0.535, "r2scan_gap_at_one_k_point_ev": 0.254}, "mean_of_all_stacks": {"electron_barrier_ev": 0.769, "hole_barrier_ev": -0.463, "percent_with_a_gap": 60.0}, "partly_crystallised": false, "strongest_bragg_peak_of_the_cations": 0.269, "mean_atom_of_the_channel_faces": {"bonds_to_insulator_anions": 2.0, "bonds_to_insulator_cations": 0.0, "bonds_along_the_face": 0.0, "share_with_under_four_bonds": 0.0}, "largest_force_left_ev_angstrom": 0.297, "quench_ps": 14.4, "structure_from_learned_potential": {"lattice_angstrom": [[8.708, 4.354, 0.0], [-4.354, 8.708, 0.0], [0.0, 0.0, 37.174]], "sites_fractional": [["Si", 0.0274, 0.0193, 0.3559], ["Si", 0.3149, 0.1049, 0.3458], ["Si", 0.1756, 0.3841, 0.3567], ["Si", 0.5293, 0.5152, 0.356], ["Si", 0.3871, 0.7929, 0.346], ["Si", 0.6698, 0.8914, 0.3511], ["Si", 0.6018, 0.198, 0.3486], ["Si", 0.881, 0.2946, 0.3493], ["Si", 0.8158, 0.6053, 0.3475], ["Si", 0.0999, 0.7006, 0.3498], ["C", 0.2484, 0.2552, 0.3222], ["C", 0.3496, 0.9487, 0.3191], ["C", 0.4526, 0.644, 0.322], ["C", 0.551, 0.356, 0.3239], ["C", 0.6462, 0.0452, 0.3213], ["C", 0.7486, 0.754, 0.3218], ["C", 0.8496, 0.4495, 0.3205], ["C", 0.9512, 0.1471, 0.3228], ["C", 0.0494, 0.8574, 0.3247], ["C", 0.1509, 0.544, 0.3247], ["Si", 0.0992, 0.2004, 0.2924], ["Si", 0.1968, 0.9011, 0.2919], ["Si", 0.3003, 0.5941, 0.2934], ["Si", 0.4003, 0.3059, 0.2934], ["Si", 0.5002, 0.9989, 0.2909], ["Si", 0.6001, 0.6991, 0.2919], ["Si", 0.6985, 0.4011, 0.2922], ["Si", 0.8009, 0.096, 0.293], ["Si", 0.8997, 0.8055, 0.2933], ["Si", 0.0018, 0.4981, 0.2925], ["C", 0.15, 0.05, 0.2635], ["C", 0.45, 0.15, 0.2635], ["C", 0.35, 0.45, 0.2635], ["C", 0.65, 0.55, 0.2635], ["C", 0.55, 0.85, 0.2635], ["C", 0.85, 0.95, 0.2635], ["C", 0.75, 0.25, 0.2635], ["C", 0.05, 0.35, 0.2635], ["C", 0.95, 0.65, 0.2635], ["C", 0.25, 0.75, 0.2635], ["Si", 0.0, 0.0, 0.2343], ["Si", 0.3, 0.1, 0.2343], ["Si", 0.2, 0.4, 0.2343], ["Si", 0.5, 0.5, 0.2343], ["Si", 0.4, 0.8, 0.2343], ["Si", 0.7, 0.9, 0.2343], ["Si", 0.6, 0.2, 0.2343], ["Si", 0.9, 0.3, 0.2343], ["Si", 0.8, 0.6, 0.2343], ["Si", 0.1, 0.7, 0.2343], ["C", 0.25, 0.25, 0.205], ["C", 0.35, 0.95, 0.205], ["C", 0.45, 0.65, 0.205], ["C", 0.55, 0.35, 0.205], ["C", 0.65, 0.05, 0.205], ["C", 0.75, 0.75, 0.205], ["C", 0.85, 0.45, 0.205], ["C", 0.95, 0.15, 0.205], ["C", 0.05, 0.85, 0.205], ["C", 0.15, 0.55, 0.205], ["Si", 0.1, 0.2, 0.1757], ["Si", 0.2, 0.9, 0.1757], ["Si", 0.3, 0.6, 0.1757], ["Si", 0.4, 0.3, 0.1757], ["Si", 0.5, 1.0, 0.1757], ["Si", 0.6, 0.7, 0.1757], ["Si", 0.7, 0.4, 0.1757], ["Si", 0.8, 0.1, 0.1757], ["Si", 0.9, 0.8, 0.1757], ["Si", 1.0, 0.5, 0.1757], ["C", 0.15, 0.05, 0.1464], ["C", 0.45, 0.15, 0.1464], ["C", 0.35, 0.45, 0.1464], ["C", 0.65, 0.55, 0.1464], ["C", 0.55, 0.85, 0.1464], ["C", 0.85, 0.95, 0.1464], ["C", 0.75, 0.25, 0.1464], ["C", 0.05, 0.35, 0.1464], ["C", 0.95, 0.65, 0.1464], ["C", 0.25, 0.75, 0.1464], ["Si", 0.0, 0.0, 0.1171], ["Si", 0.3, 0.1, 0.1171], ["Si", 0.2, 0.4, 0.1171], ["Si", 0.5, 0.5, 0.1171], ["Si", 0.4, 0.8, 0.1171], ["Si", 0.7, 0.9, 0.1171], ["Si", 0.6, 0.2, 0.1171], ["Si", 0.9, 0.3, 0.1171], ["Si", 0.8, 0.6, 0.1171], ["Si", 0.1, 0.7, 0.1171], ["C", 0.25, 0.25, 0.0878], ["C", 0.35, 0.95, 0.0878], ["C", 0.45, 0.65, 0.0878], ["C", 0.55, 0.35, 0.0878], ["C", 0.65, 0.05, 0.0878], ["C", 0.75, 0.75, 0.0878], ["C", 0.85, 0.45, 0.0878], ["C", 0.95, 0.15, 0.0878], ["C", 0.05, 0.85, 0.0878], ["C", 0.15, 0.55, 0.0878], ["Si", 0.1015, 0.1973, 0.0585], ["Si", 0.2017, 0.8967, 0.0589], ["Si", 0.2995, 0.5974, 0.058], ["Si", 0.3983, 0.3024, 0.0578], ["Si", 0.4963, 0.0055, 0.0591], ["Si", 0.5984, 0.7027, 0.0588], ["Si", 0.7032, 0.404, 0.0569], ["Si", 0.8004, 0.1036, 0.0595], ["Si", 0.8991, 0.7979, 0.0596], ["Si", 0.9969, 0.4964, 0.057], ["C", 0.1532, 0.044, 0.0297], ["C", 0.4482, 0.1523, 0.0288], ["C", 0.3469, 0.4509, 0.0275], ["C", 0.6496, 0.5589, 0.0274], ["C", 0.5445, 0.8561, 0.0303], ["C", 0.8489, 0.9505, 0.0319], ["C", 0.7547, 0.25, 0.0274], ["C", 0.0501, 0.3426, 0.0277], ["C", 0.9442, 0.6517, 0.0276], ["C", 0.2488, 0.7469, 0.0284], ["Si", 0.0046, 0.9794, 0.0041], ["Si", 0.2981, 0.1032, 0.9986], ["Si", 0.2003, 0.3899, 0.9968], ["Si", 0.499, 0.5005, 0.9987], ["Si", 0.399, 0.8015, 0.0003], ["Si", 0.6915, 0.9234, 0.005], ["Si", 0.5946, 0.2138, 0.0001], ["Si", 0.9149, 0.2642, 0.9979], ["Si", 0.7852, 0.638, 0.9975], ["Si", 0.0998, 0.6924, 0.9997], ["Ba", 0.0712, 0.4286, 0.693], ["O", 0.7373, 0.7938, 0.9797], ["Ba", 0.192, 0.5028, 0.8596], ["N", 0.5539, 0.357, 0.9757], ["O", 0.9547, 0.6545, 0.3716], ["O", 0.4859, 0.2931, 0.7678], ["Ba", 0.7447, 0.7424, 0.4427], ["O", 0.9265, 0.9477, 0.6371], ["O", 0.0474, 0.8417, 0.979], ["N", 0.5457, 0.4687, 0.617], ["O", 0.7611, 0.9007, 0.7091], ["O", 0.2471, 0.7513, 0.3714], ["O", 0.2667, 0.5391, 0.6565], ["O", 0.1375, 0.269, 0.8479], ["O", 0.8144, 0.775, 0.859], ["Ba", 0.321, 0.5846, 0.4542], ["Ga", 0.7743, 0.8734, 0.6585], ["O", 0.6229, 0.2125, 0.6873], ["O", 0.9733, 0.5822, 0.8205], ["O", 0.4549, 0.1439, 0.3704], ["Ba", 0.6105, 0.6007, 0.5347], ["O", 0.6483, 0.0602, 0.9792], ["O", 0.9133, 0.334, 0.9583], ["O", 0.5008, 0.4288, 0.4907], ["O", 0.504, 0.7744, 0.456], ["Ba", 0.1432, 0.0814, 0.6591], ["O", 0.1887, 0.0552, 0.3713], ["Ba", 0.3209, 0.3177, 0.5278], ["O", 0.2412, 0.7564, 0.5057], ["N", 0.2408, 0.2407, 0.9736], ["Ba", 0.7505, 0.2597, 0.518], ["N", 0.1358, 0.545, 0.9733], ["Ga", 0.7274, 0.5484, 0.6142], ["O", 0.5183, 0.8434, 0.3699], ["O", 0.59, 0.1186, 0.5559], ["N", 0.9664, 0.4902, 0.8937], ["Ba", 0.51, 0.5078, 0.7956], ["Ba", 0.9124, 0.8164, 0.7989], ["Ba", 0.6967, 0.3595, 0.9154], ["O", 0.2228, 0.2394, 0.7101], ["N", 0.7419, 0.2363, 0.3749], ["Ga", 0.047, 0.5161, 0.7772], ["O", 0.2885, 0.2706, 0.6077], ["O", 0.9274, 0.2754, 0.6587], ["O", 0.6178, 0.9566, 0.6372], ["O", 0.1343, 0.4154, 0.4878], ["O", 0.8298, 0.1377, 0.888], ["O", 0.4523, 0.6567, 0.9788], ["Ba", 0.3482, 0.937, 0.4269], ["O", 0.2456, 0.372, 0.3952], ["N", 0.7309, 0.1238, 0.4568], ["Ba", 0.8817, 0.2845, 0.8313], ["O", 0.0158, 0.3443, 0.3719], ["Ga", 0.9802, 0.509, 0.943], ["Ba", 0.0243, 0.3072, 0.5929], ["N", 0.8168, 0.7706, 0.5107], ["Ba", 0.8351, 0.1671, 0.7163], ["Ba", 0.6906, 0.2278, 0.623], ["O", 0.8096, 0.5742, 0.958], ["Ba", 0.0121, 0.589, 0.5266], ["Ba", 0.7541, 0.9206, 0.9124], ["Ba", 0.5038, 0.0033, 0.7083], ["Ba", 0.2685, 0.7094, 0.7229], ["Ba", 0.4486, 0.3843, 0.6999], ["O", 0.3509, 0.9486, 0.9786], ["Ba", 0.3988, 0.0316, 0.5975], ["O", 0.1812, 0.8735, 0.5753], ["N", 0.8331, 0.4844, 0.5765], ["Ba", 0.0631, 0.958, 0.5136], ["O", 0.2334, 0.5011, 0.7865], ["O", 0.458, 0.5102, 0.3938], ["Ga", 0.3477, 0.4558, 0.6115], ["O", 0.5128, 0.6284, 0.7352], ["O", 0.3028, 0.1161, 0.4719], ["N", 0.7711, 0.6793, 0.6492], ["Ba", 0.5194, 0.9524, 0.5048], ["O", 0.7484, 0.9189, 0.3878], ["Ba", 0.7833, 0.9254, 0.5742], ["Ba", 0.7578, 0.6354, 0.7163], ["Ga", 0.7875, 0.0882, 0.4115], ["Ba", 0.0819, 0.7234, 0.6251], ["Ba", 0.2463, 0.2278, 0.7787], ["Ba", 0.0786, 0.1835, 0.9127], ["O", 0.6863, 0.5631, 0.3723], ["O", 0.9299, 0.1277, 0.5513], ["O", 0.7051, 0.4764, 0.8493], ["Ga", 0.2918, 0.7315, 0.5542], ["O", 0.4723, 0.8001, 0.5626], ["O", 0.9523, 0.1066, 0.9789], ["Ba", 0.4708, 0.728, 0.6361], ["O", 0.968, 0.0388, 0.3964], ["N", 0.25, 0.5547, 0.5738], ["Ba", 0.5185, 0.2953, 0.4341], ["O", 0.0091, 0.6631, 0.747], ["Ba", 0.0897, 0.2487, 0.4404], ["N", 0.3019, 0.8867, 0.6752], ["O", 0.9615, 0.3581, 0.7612], ["Ga", 0.85, 0.5903, 0.8625]]}, "structure_after_r2scan": {"lattice_angstrom": [[8.708, 4.354, 0.0], [-4.354, 8.708, 0.0], [0.0, 0.0, 37.174]], "sites_fractional": [["Si", 0.0296, 0.0176, 0.356], ["Si", 0.3164, 0.105, 0.3469], ["Si", 0.1773, 0.3863, 0.3566], ["Si", 0.5301, 0.5149, 0.3568], ["Si", 0.3872, 0.7927, 0.3468], ["Si", 0.6699, 0.8926, 0.3527], ["Si", 0.6037, 0.1988, 0.3491], ["Si", 0.8826, 0.2946, 0.3496], ["Si", 0.8167, 0.6051, 0.3477], ["Si", 0.1011, 0.7004, 0.3499], ["C", 0.2498, 0.2548, 0.3225], ["C", 0.3504, 0.949, 0.3197], ["C", 0.4528, 0.644, 0.3224], ["C", 0.5521, 0.3565, 0.3242], ["C", 0.6469, 0.0448, 0.3218], ["C", 0.7495, 0.7554, 0.3226], ["C", 0.8505, 0.4498, 0.3206], ["C", 0.9521, 0.1464, 0.323], ["C", 0.0509, 0.8573, 0.3247], ["C", 0.151, 0.5446, 0.3244], ["Si", 0.1002, 0.2004, 0.2928], ["Si", 0.198, 0.9016, 0.2922], ["Si", 0.301, 0.5944, 0.2936], ["Si", 0.4011, 0.3059, 0.2937], ["Si", 0.5007, 0.9987, 0.2914], ["Si", 0.6004, 0.6997, 0.2925], ["Si", 0.699, 0.4015, 0.2926], ["Si", 0.8013, 0.0957, 0.2934], ["Si", 0.9002, 0.8059, 0.2936], ["Si", 0.0022, 0.498, 0.2927], ["C", 0.15, 0.05, 0.2635], ["C", 0.45, 0.15, 0.2635], ["C", 0.35, 0.45, 0.2635], ["C", 0.65, 0.55, 0.2635], ["C", 0.55, 0.85, 0.2635], ["C", 0.85, 0.95, 0.2635], ["C", 0.75, 0.25, 0.2635], ["C", 0.05, 0.35, 0.2635], ["C", 0.95, 0.65, 0.2635], ["C", 0.25, 0.75, 0.2635], ["Si", 0.0, 0.0, 0.2343], ["Si", 0.3, 0.1, 0.2343], ["Si", 0.2, 0.4, 0.2343], ["Si", 0.5, 0.5, 0.2343], ["Si", 0.4, 0.8, 0.2343], ["Si", 0.7, 0.9, 0.2343], ["Si", 0.6, 0.2, 0.2343], ["Si", 0.9, 0.3, 0.2343], ["Si", 0.8, 0.6, 0.2343], ["Si", 0.1, 0.7, 0.2343], ["C", 0.25, 0.25, 0.205], ["C", 0.35, 0.95, 0.205], ["C", 0.45, 0.65, 0.205], ["C", 0.55, 0.35, 0.205], ["C", 0.65, 0.05, 0.205], ["C", 0.75, 0.75, 0.205], ["C", 0.85, 0.45, 0.205], ["C", 0.95, 0.15, 0.205], ["C", 0.05, 0.85, 0.205], ["C", 0.15, 0.55, 0.205], ["Si", 0.1, 0.2, 0.1757], ["Si", 0.2, 0.9, 0.1757], ["Si", 0.3, 0.6, 0.1757], ["Si", 0.4, 0.3, 0.1757], ["Si", 0.5, 1.0, 0.1757], ["Si", 0.6, 0.7, 0.1757], ["Si", 0.7, 0.4, 0.1757], ["Si", 0.8, 0.1, 0.1757], ["Si", 0.9, 0.8, 0.1757], ["Si", 1.0, 0.5, 0.1757], ["C", 0.15, 0.05, 0.1464], ["C", 0.45, 0.15, 0.1464], ["C", 0.35, 0.45, 0.1464], ["C", 0.65, 0.55, 0.1464], ["C", 0.55, 0.85, 0.1464], ["C", 0.85, 0.95, 0.1464], ["C", 0.75, 0.25, 0.1464], ["C", 0.05, 0.35, 0.1464], ["C", 0.95, 0.65, 0.1464], ["C", 0.25, 0.75, 0.1464], ["Si", 0.0, 0.0, 0.1171], ["Si", 0.3, 0.1, 0.1171], ["Si", 0.2, 0.4, 0.1171], ["Si", 0.5, 0.5, 0.1171], ["Si", 0.4, 0.8, 0.1171], ["Si", 0.7, 0.9, 0.1171], ["Si", 0.6, 0.2, 0.1171], ["Si", 0.9, 0.3, 0.1171], ["Si", 0.8, 0.6, 0.1171], ["Si", 0.1, 0.7, 0.1171], ["C", 0.25, 0.25, 0.0878], ["C", 0.35, 0.95, 0.0878], ["C", 0.45, 0.65, 0.0878], ["C", 0.55, 0.35, 0.0878], ["C", 0.65, 0.05, 0.0878], ["C", 0.75, 0.75, 0.0878], ["C", 0.85, 0.45, 0.0878], ["C", 0.95, 0.15, 0.0878], ["C", 0.05, 0.85, 0.0878], ["C", 0.15, 0.55, 0.0878], ["Si", 0.1014, 0.1975, 0.0584], ["Si", 0.2017, 0.8968, 0.0588], ["Si", 0.2997, 0.5976, 0.0579], ["Si", 0.3986, 0.3021, 0.0576], ["Si", 0.4967, 0.0047, 0.059], ["Si", 0.5989, 0.7027, 0.0585], ["Si", 0.7032, 0.4037, 0.0567], ["Si", 0.8007, 0.1031, 0.0593], ["Si", 0.8987, 0.7979, 0.0594], ["Si", 0.997, 0.4968, 0.057], ["C", 0.1527, 0.0438, 0.03], ["C", 0.4487, 0.1516, 0.029], ["C", 0.3478, 0.4513, 0.0279], ["C", 0.6504, 0.5586, 0.0274], ["C", 0.5449, 0.8558, 0.0304], ["C", 0.8484, 0.9498, 0.0319], ["C", 0.7552, 0.25, 0.0275], ["C", 0.05, 0.3434, 0.0282], ["C", 0.9443, 0.6517, 0.0279], ["C", 0.2487, 0.7472, 0.0288], ["Si", 0.0042, 0.9797, 0.0043], ["Si", 0.2983, 0.1025, 0.9992], ["Si", 0.2006, 0.3908, 0.9974], ["Si", 0.4998, 0.5003, 0.9988], ["Si", 0.3986, 0.8013, 0.0007], ["Si", 0.6915, 0.9223, 0.0044], ["Si", 0.5953, 0.2124, 0.0001], ["Si", 0.9154, 0.2656, 0.9982], ["Si", 0.7864, 0.6364, 0.9974], ["Si", 0.1, 0.6924, 0.9999], ["Ba", 0.0918, 0.4244, 0.6922], ["O", 0.7371, 0.7914, 0.9797], ["Ba", 0.196, 0.4876, 0.8577], ["N", 0.5553, 0.3565, 0.9762], ["O", 0.9566, 0.6541, 0.3717], ["O", 0.4814, 0.2247, 0.7676], ["Ba", 0.7592, 0.7293, 0.4407], ["O", 0.9592, 0.9498, 0.6554], ["O", 0.0471, 0.842, 0.9793], ["N", 0.5728, 0.4789, 0.6268], ["O", 0.7694, 0.8628, 0.7174], ["O", 0.2464, 0.7502, 0.3719], ["O", 0.2904, 0.5376, 0.6581], ["O", 0.1396, 0.2502, 0.8477], ["O", 0.8116, 0.7565, 0.853], ["Ba", 0.3326, 0.5832, 0.4555], ["Ga", 0.799, 0.8584, 0.6664], ["O", 0.6718, 0.222, 0.6943], ["O", 0.9712, 0.5529, 0.8176], ["O", 0.457, 0.1457, 0.371], ["Ba", 0.6218, 0.612, 0.534], ["O", 0.6482, 0.0599, 0.9796], ["O", 0.9173, 0.3345, 0.9586], ["O", 0.5116, 0.432, 0.4917], ["O", 0.5261, 0.7748, 0.4593], ["Ba", 0.1849, 0.0749, 0.6573], ["O", 0.1898, 0.0558, 0.3723], ["Ba", 0.333, 0.3141, 0.527], ["O", 0.2443, 0.7545, 0.5075], ["N", 0.2419, 0.2409, 0.9748], ["Ba", 0.7838, 0.2697, 0.523], ["N", 0.1357, 0.5455, 0.9742], ["Ga", 0.749, 0.551, 0.6137], ["O", 0.5174, 0.8423, 0.371], ["O", 0.6344, 0.1134, 0.5602], ["N", 0.971, 0.4879, 0.8933], ["Ba", 0.521, 0.4451, 0.7952], ["Ba", 0.8724, 0.7748, 0.7864], ["Ba", 0.7044, 0.3422, 0.9156], ["O", 0.227, 0.2283, 0.7098], ["N", 0.7447, 0.237, 0.3751], ["Ga", 0.057, 0.4876, 0.7762], ["O", 0.3281, 0.2722, 0.6102], ["O", 0.9582, 0.2758, 0.6549], ["O", 0.6569, 0.9557, 0.6418], ["O", 0.1452, 0.4146, 0.4884], ["O", 0.8409, 0.1212, 0.8898], ["O", 0.4507, 0.6569, 0.9793], ["Ba", 0.3548, 0.9276, 0.4314], ["O", 0.2461, 0.3825, 0.3953], ["N", 0.7543, 0.141, 0.4581], ["Ba", 0.8872, 0.2611, 0.8305], ["O", 0.0184, 0.3433, 0.3719], ["Ga", 0.9831, 0.5091, 0.9425], ["Ba", 0.0604, 0.3259, 0.5936], ["N", 0.8376, 0.7928, 0.511], ["Ba", 0.8934, 0.1331, 0.7119], ["Ba", 0.7187, 0.231, 0.6275], ["O", 0.8127, 0.5737, 0.9579], ["Ba", 0.0274, 0.5968, 0.5268], ["Ba", 0.7873, 0.8896, 0.9105], ["Ba", 0.5368, 0.0131, 0.7177], ["Ba", 0.2973, 0.6895, 0.7264], ["Ba", 0.4582, 0.3601, 0.6983], ["O", 0.3494, 0.9473, 0.9794], ["Ba", 0.4386, 0.0328, 0.5962], ["O", 0.1965, 0.8713, 0.5792], ["N", 0.8452, 0.4832, 0.5748], ["Ba", 0.0747, 0.9618, 0.5137], ["O", 0.2437, 0.4756, 0.7866], ["O", 0.4636, 0.5102, 0.3952], ["Ga", 0.3791, 0.4605, 0.6129], ["O", 0.5362, 0.5785, 0.7373], ["O", 0.3249, 0.1298, 0.468], ["N", 0.8179, 0.6777, 0.6474], ["Ba", 0.5971, 0.9634, 0.5029], ["O", 0.7394, 0.9224, 0.3907], ["Ba", 0.8262, 0.927, 0.5816], ["Ba", 0.767, 0.5695, 0.7094], ["Ga", 0.7955, 0.0917, 0.4124], ["Ba", 0.1076, 0.7245, 0.6313], ["Ba", 0.236, 0.1957, 0.7778], ["Ba", 0.0816, 0.1817, 0.9143], ["O", 0.6885, 0.5632, 0.3728], ["O", 0.9636, 0.1329, 0.5561], ["O", 0.7079, 0.4528, 0.8494], ["Ga", 0.3087, 0.736, 0.5555], ["O", 0.4885, 0.807, 0.5625], ["O", 0.953, 0.1086, 0.9798], ["Ba", 0.4938, 0.7376, 0.6407], ["O", 0.9696, 0.028, 0.3966], ["N", 0.2802, 0.5535, 0.5744], ["Ba", 0.5276, 0.2918, 0.4355], ["O", 0.0174, 0.6264, 0.7435], ["Ba", 0.1002, 0.2485, 0.4395], ["N", 0.3352, 0.8817, 0.6831], ["O", 0.9796, 0.3234, 0.7618], ["Ga", 0.8529, 0.5732, 0.8595]]}, "definitions": "The barrier for holes is the channel's valence edge less the insulator's, and that for electrons is the insulator's conduction edge less the channel's. By our own rule, the glass's valence edge passes over one filled level for every 20 anions, which in oxides usually puts it 0.2 to 0.7 eV under the highest, and with nitrogen can put it further. Its conduction edge passes over up to as many empty levels that are spread over fewer than ten atoms.", "run_times": ["r²SCAN and HSE06 on the channel's crystal in our DFT code (8 atoms): 9 s on 16 vCPUs (AMD EPYC).", "melt, quench and vibrations of the glass with PET-MAD, 6 runs (100 atoms): 781 to 1,252 s each on 4 vCPUs (Intel Xeon).", "r²SCAN relaxation of the glass in our DFT code, 5 runs (100 atoms): 362 to 1,220 s each on 16 vCPUs (AMD EPYC, Intel Xeon).", "levels of the glass in our DFT code, once with HSE06 and twice with dielectric-dependent PBE0, 5 runs (100 atoms): 340 to 682 s each on 16 vCPUs (AMD EPYC, Intel Xeon).", "r²SCAN relaxation of the glass in our DFT code, with no result: 716 s on 16 vCPUs (Intel Xeon).", "melt and quench of the insulator on the channel with PET-MAD, 10 runs (228 atoms): 716 to 1,786 s each on 16 vCPUs (AMD EPYC, Intel Xeon).", "r²SCAN relaxation of the stack in our DFT code, 10 runs (228 atoms): 194 to 569 s each on 16 vCPUs (Intel Xeon)."]}